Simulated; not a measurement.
{"material": "amorphous Si₀.₉Al₀.₁O₀.₇₈N₀.₇₈ on 4H-SiC", "family": "amorphous insulators on GaN and silicon carbide", "design": {"channel": "4H-SiC", "host": "Si", "guest": "Al", "share": 0.1, "nitrogen": 0.5}, "what": "one periodic stack of amorphous Si₀.₉Al₀.₁O₀.₇₈N₀.₇₈ and 4H-SiC(0001), with two interfaces", "formula": "Al5C120H24N43O43Si164", "method": "Quenched from the melt with the learned potential PET-MAD, and partly relaxed in r²SCAN with the channel's inner planes held. The barriers use this stack's line-up, HSE06 edges for the channel, and dielectric-dependent PBE0 edges for the vibrating glass. The channel is two mirrored halves, whose backs are capped with hydrogen and face each other across a gap.", "check_against_measurements": {"summary": "Barriers for holes were compared with 18 photoemission values from three groups, mostly of simple oxides on GaN. A change of insulator within one group's values was 0.63 eV off, against 1.03 eV for predicting no change, but among the metal oxides alone it was hardly better than predicting no change. Barriers for electrons failed the same check (1.6 eV off, no better than no change), and oxynitrides, the interface's own dipole and the other properties are unchecked.", "properties": {"barrier for holes": {"bar": "missed, with an error in a change of 0.63 eV, where 0.5 was allowed and predicting no change gives 1.03", "least_change_taken_as_resolved": "0.65 eV"}}, "failed": {"barrier for electrons": "an error in a change of 1.63 eV, against a bar of 0.50 and 1.60 for predicting no change"}}, "known_limit": "Against 12 measured cases on GaN and SiC, ten of this method's conduction edges were within about 0.8 eV, as often high as low. MgO's was about 3 eV too low, and that of an oxide of Al and Ti 1.5 eV too high. So a change in the barrier for electrons between insulators was no better than predicting none.", "caveats": ["By our own rule, a cell is partly crystallised if its cations' strongest Bragg peak is over half a perfect crystal's. Glassy ones have 0.15 to 0.4 of it, and some lie between.", "The hybrid's gaps of these glasses can miss those of real films by about 2 eV either way. Silica's is 9.9 eV against a measured 8.9 (Afanas'ev and Stesmans, 2000), and MgO's barriers on GaN are 2.3 eV for holes and 0.1 for electrons, against a measured 1.2 and 2.8 (Supardan and colleagues, 2019)."], "against_photoemission": "This very pair wasn't compared. In the check's SiO₂ on 4H-SiC, the insulator's conduction edge over the channel's valence edge is 0.13 eV above one group's measured value, and the barrier for holes is 0.88 eV above one group's measured value. Nitrogen moves the valence edge, and this design may miss by another amount.", "quench_ps": 13.8, "partly_crystallised": false, "strongest_bragg_peak_of_the_cations": 0.233, "barriers_ev": {"electrons": 2.745, "holes": 0.386}, "r2scan_gap_at_one_k_point_ev": 0.148, "largest_force_left_ev_angstrom": 0.09, "structure_from_learned_potential": {"lattice_angstrom": [[9.228, 5.328, 0.0], [-9.228, 5.328, 0.0], [0.0, 0.0, 46.312]], "sites_fractional": [["Si", 0.0086, 0.5045, 0.5914], ["Si", 0.1753, 0.8462, 0.5901], ["Si", 0.003, 0.0073, 0.5904], ["Si", 0.1789, 0.3395, 0.5923], ["Si", 0.3353, 0.6746, 0.59], ["Si", 0.3375, 0.1725, 0.5904], ["Si", 0.5057, 0.51, 0.5943], ["Si", 0.67, 0.841, 0.5906], ["Si", 0.5028, 0.0087, 0.5892], ["Si", 0.6695, 0.3382, 0.592], ["Si", 0.8402, 0.6801, 0.5944], ["Si", 0.8349, 0.1719, 0.5906], ["C", 0.1686, 0.6742, 0.5774], ["C", 0.3383, 0.008, 0.5757], ["C", 0.1705, 0.1713, 0.5781], ["C", 0.3399, 0.5079, 0.5784], ["C", 0.5036, 0.84, 0.5781], ["C", 0.505, 0.3419, 0.5793], ["C", 0.6719, 0.6731, 0.5793], ["C", 0.8358, 0.0064, 0.5773], ["C", 0.6711, 0.1749, 0.577], ["C", 0.838, 0.5077, 0.5812], ["C", 0.0039, 0.8395, 0.5786], ["C", 0.0065, 0.3359, 0.579], ["Si", 0.1667, 0.6678, 0.5369], ["Si", 0.334, 0.0012, 0.5361], ["Si", 0.1671, 0.1674, 0.5371], ["Si", 0.3347, 0.5011, 0.5375], ["Si", 0.5006, 0.8341, 0.537], ["Si", 0.501, 0.335, 0.5377], ["Si", 0.6674, 0.6672, 0.5379], ["Si", 0.8336, 0.0011, 0.5368], ["Si", 0.6672, 0.1684, 0.5366], ["Si", 0.8338, 0.5018, 0.5381], ["Si", 0.9999, 0.8336, 0.5374], ["Si", 0.0014, 0.3335, 0.5375], ["C", 0.1667, 0.5, 0.5239], ["C", 0.3333, 0.8333, 0.5239], ["C", 0.1667, 1.0, 0.5239], ["C", 0.3333, 0.3333, 0.5239], ["C", 0.5, 0.6667, 0.5239], ["C", 0.5, 0.1667, 0.5239], ["C", 0.6667, 0.5, 0.5239], ["C", 0.8333, 0.8333, 0.5239], ["C", 0.6667, 1.0, 0.5239], ["C", 0.8333, 0.3333, 0.5239], ["C", 0.0, 0.6667, 0.5239], ["C", 0.0, 0.1667, 0.5239], ["Si", 0.1667, 0.5, 0.483], ["Si", 0.3333, 0.8333, 0.483], ["Si", 0.1667, 1.0, 0.483], ["Si", 0.3333, 0.3333, 0.483], ["Si", 0.5, 0.6667, 0.483], ["Si", 0.5, 0.1667, 0.483], ["Si", 0.6667, 0.5, 0.483], ["Si", 0.8333, 0.8333, 0.483], ["Si", 0.6667, 1.0, 0.483], ["Si", 0.8333, 0.3333, 0.483], ["Si", 0.0, 0.6667, 0.483], ["Si", 0.0, 0.1667, 0.483], ["C", 0.1667, 0.6667, 0.4694], ["C", 0.3333, 0.0, 0.4694], ["C", 0.1667, 0.1667, 0.4694], ["C", 0.3333, 0.5, 0.4694], ["C", 0.5, 0.8333, 0.4694], ["C", 0.5, 0.3333, 0.4694], ["C", 0.6667, 0.6667, 0.4694], ["C", 0.8333, 0.0, 0.4694], ["C", 0.6667, 0.1667, 0.4694], ["C", 0.8333, 0.5, 0.4694], ["C", 0.0, 0.8333, 0.4694], ["C", 0.0, 0.3333, 0.4694], ["Si", 0.1667, 0.6667, 0.4286], ["Si", 0.3333, 0.0, 0.4286], ["Si", 0.1667, 0.1667, 0.4286], ["Si", 0.3333, 0.5, 0.4286], ["Si", 0.5, 0.8333, 0.4286], ["Si", 0.5, 0.3333, 0.4286], ["Si", 0.6667, 0.6667, 0.4286], ["Si", 0.8333, 0.0, 0.4286], ["Si", 0.6667, 0.1667, 0.4286], ["Si", 0.8333, 0.5, 0.4286], ["Si", 0.0, 0.8333, 0.4286], ["Si", 0.0, 0.3333, 0.4286], ["C", 1.0, 0.5, 0.4152], ["C", 0.1667, 0.8333, 0.4152], ["C", 0.0, 0.0, 0.4152], ["C", 0.1667, 0.3333, 0.4152], ["C", 0.3333, 0.6667, 0.4152], ["C", 0.3333, 0.1667, 0.4152], ["C", 0.5, 0.5, 0.4152], ["C", 0.6667, 0.8333, 0.4152], ["C", 0.5, 1.0, 0.4152], ["C", 0.6667, 0.3333, 0.4152], ["C", 0.8333, 0.6667, 0.4152], ["C", 0.8333, 0.1667, 0.4152], ["Si", 1.0, 0.5, 0.3743], ["Si", 0.1667, 0.8333, 0.3743], ["Si", 0.0, 0.0, 0.3743], ["Si", 0.1667, 0.3333, 0.3743], ["Si", 0.3333, 0.6667, 0.3743], ["Si", 0.3333, 0.1667, 0.3743], ["Si", 0.5, 0.5, 0.3743], ["Si", 0.6667, 0.8333, 0.3743], ["Si", 0.5, 1.0, 0.3743], ["Si", 0.6667, 0.3333, 0.3743], ["Si", 0.8333, 0.6667, 0.3743], ["Si", 0.8333, 0.1667, 0.3743], ["C", 0.1667, 0.6667, 0.3606], ["C", 0.3333, 0.0, 0.3606], ["C", 0.1667, 0.1667, 0.3606], ["C", 0.3333, 0.5, 0.3606], ["C", 0.5, 0.8333, 0.3606], ["C", 0.5, 0.3333, 0.3606], ["C", 0.6667, 0.6667, 0.3606], ["C", 0.8333, 0.0, 0.3606], ["C", 0.6667, 0.1667, 0.3606], ["C", 0.8333, 0.5, 0.3606], ["C", 0.0, 0.8333, 0.3606], ["C", 0.0, 0.3333, 0.3606], ["H", 0.1667, 0.6667, 0.3375], ["H", 0.3333, 0.0, 0.3375], ["H", 0.1667, 0.1667, 0.3375], ["H", 0.3333, 0.5, 0.3375], ["H", 0.5, 0.8333, 0.3375], ["H", 0.5, 0.3333, 0.3375], ["H", 0.6667, 0.6667, 0.3375], ["H", 0.8333, 0.0, 0.3375], ["H", 0.6667, 0.1667, 0.3375], ["H", 0.8333, 0.5, 0.3375], ["H", 0.0, 0.8333, 0.3375], ["H", 0.0, 0.3333, 0.3375], ["Si", 0.9866, 0.4867, 0.9969], ["Si", 0.1625, 0.8327, 0.001], ["Si", 0.9975, 0.9957, 0.0006], ["Si", 0.1639, 0.3313, 0.0012], ["Si", 0.3385, 0.6729, 1.0], ["Si", 0.327, 0.1633, 0.0021], ["Si", 0.492, 0.498, 0.9984], ["Si", 0.6688, 0.8348, 0.0002], ["Si", 0.4975, 0.0036, 0.9988], ["Si", 0.657, 0.3288, 0.0002], ["Si", 0.8292, 0.6592, 0.9991], ["Si", 0.836, 0.1609, 0.0002], ["C", 0.1613, 0.6614, 0.0104], ["C", 0.3313, 0.9984, 0.0143], ["C", 0.1612, 0.1639, 0.0148], ["C", 0.331, 0.502, 0.0135], ["C", 0.5024, 0.839, 0.0133], ["C", 0.4935, 0.3331, 0.0135], ["C", 0.6622, 0.6628, 0.0116], ["C", 0.8329, 0.9964, 0.0147], ["C", 0.6663, 0.1655, 0.0123], ["C", 0.828, 0.4948, 0.0133], ["C", 0.994, 0.8275, 0.0137], ["C", 0.998, 0.3318, 0.0131], ["Si", 0.1651, 0.6649, 0.0534], ["Si", 0.3334, 0.9998, 0.0548], ["Si", 0.1654, 0.166, 0.0551], ["Si", 0.3333, 0.5006, 0.0544], ["Si", 0.5008, 0.8351, 0.0543], ["Si", 0.499, 0.334, 0.0544], ["Si", 0.6657, 0.6655, 0.0538], ["Si", 0.8335, 0.9996, 0.0549], ["Si", 0.6665, 0.1662, 0.054], ["Si", 0.8328, 0.4991, 0.0542], ["Si", 0.9985, 0.8321, 0.0545], ["Si", 0.9996, 0.3336, 0.0543], ["C", 0.1667, 0.5, 0.0678], ["C", 0.3333, 0.8333, 0.0678], ["C", 0.1667, 1.0, 0.0678], ["C", 0.3333, 0.3333, 0.0678], ["C", 0.5, 0.6667, 0.0678], ["C", 0.5, 0.1667, 0.0678], ["C", 0.6667, 0.5, 0.0678], ["C", 0.8333, 0.8333, 0.0678], ["C", 0.6667, 1.0, 0.0678], ["C", 0.8333, 0.3333, 0.0678], ["C", 0.0, 0.6667, 0.0678], ["C", 0.0, 0.1667, 0.0678], ["Si", 0.1667, 0.5, 0.1087], ["Si", 0.3333, 0.8333, 0.1087], ["Si", 0.1667, 1.0, 0.1087], ["Si", 0.3333, 0.3333, 0.1087], ["Si", 0.5, 0.6667, 0.1087], ["Si", 0.5, 0.1667, 0.1087], ["Si", 0.6667, 0.5, 0.1087], ["Si", 0.8333, 0.8333, 0.1087], ["Si", 0.6667, 1.0, 0.1087], ["Si", 0.8333, 0.3333, 0.1087], ["Si", 0.0, 0.6667, 0.1087], ["Si", 0.0, 0.1667, 0.1087], ["C", 0.1667, 0.6667, 0.1224], ["C", 0.3333, 0.0, 0.1224], ["C", 0.1667, 0.1667, 0.1224], ["C", 0.3333, 0.5, 0.1224], ["C", 0.5, 0.8333, 0.1224], ["C", 0.5, 0.3333, 0.1224], ["C", 0.6667, 0.6667, 0.1224], ["C", 0.8333, 0.0, 0.1224], ["C", 0.6667, 0.1667, 0.1224], ["C", 0.8333, 0.5, 0.1224], ["C", 0.0, 0.8333, 0.1224], ["C", 0.0, 0.3333, 0.1224], ["Si", 0.1667, 0.6667, 0.1631], ["Si", 0.3333, 0.0, 0.1631], ["Si", 0.1667, 0.1667, 0.1631], ["Si", 0.3333, 0.5, 0.1631], ["Si", 0.5, 0.8333, 0.1631], ["Si", 0.5, 0.3333, 0.1631], ["Si", 0.6667, 0.6667, 0.1631], ["Si", 0.8333, 0.0, 0.1631], ["Si", 0.6667, 0.1667, 0.1631], ["Si", 0.8333, 0.5, 0.1631], ["Si", 0.0, 0.8333, 0.1631], ["Si", 0.0, 0.3333, 0.1631], ["C", 1.0, 0.5, 0.1766], ["C", 0.1667, 0.8333, 0.1766], ["C", 0.0, 0.0, 0.1766], ["C", 0.1667, 0.3333, 0.1766], ["C", 0.3333, 0.6667, 0.1766], ["C", 0.3333, 0.1667, 0.1766], ["C", 0.5, 0.5, 0.1766], ["C", 0.6667, 0.8333, 0.1766], ["C", 0.5, 1.0, 0.1766], ["C", 0.6667, 0.3333, 0.1766], ["C", 0.8333, 0.6667, 0.1766], ["C", 0.8333, 0.1667, 0.1766], ["Si", 1.0, 0.5, 0.2175], ["Si", 0.1667, 0.8333, 0.2175], ["Si", 0.0, 0.0, 0.2175], ["Si", 0.1667, 0.3333, 0.2175], ["Si", 0.3333, 0.6667, 0.2175], ["Si", 0.3333, 0.1667, 0.2175], ["Si", 0.5, 0.5, 0.2175], ["Si", 0.6667, 0.8333, 0.2175], ["Si", 0.5, 1.0, 0.2175], ["Si", 0.6667, 0.3333, 0.2175], ["Si", 0.8333, 0.6667, 0.2175], ["Si", 0.8333, 0.1667, 0.2175], ["C", 0.1667, 0.6667, 0.2311], ["C", 0.3333, 0.0, 0.2311], ["C", 0.1667, 0.1667, 0.2311], ["C", 0.3333, 0.5, 0.2311], ["C", 0.5, 0.8333, 0.2311], ["C", 0.5, 0.3333, 0.2311], ["C", 0.6667, 0.6667, 0.2311], ["C", 0.8333, 0.0, 0.2311], ["C", 0.6667, 0.1667, 0.2311], ["C", 0.8333, 0.5, 0.2311], ["C", 0.0, 0.8333, 0.2311], ["C", 0.0, 0.3333, 0.2311], ["H", 0.1667, 0.6667, 0.2542], ["H", 0.3333, 0.0, 0.2542], ["H", 0.1667, 0.1667, 0.2542], ["H", 0.3333, 0.5, 0.2542], ["H", 0.5, 0.8333, 0.2542], ["H", 0.5, 0.3333, 0.2542], ["H", 0.6667, 0.6667, 0.2542], ["H", 0.8333, 0.0, 0.2542], ["H", 0.6667, 0.1667, 0.2542], ["H", 0.8333, 0.5, 0.2542], ["H", 0.0, 0.8333, 0.2542], ["H", 0.0, 0.3333, 0.2542], ["O", 0.8008, 0.7821, 0.7258], ["N", 0.305, 0.624, 0.723], ["O", 0.6739, 0.6646, 0.7757], ["N", 0.6497, 0.1108, 0.6763], ["O", 0.1341, 0.6979, 0.6634], ["N", 0.0342, 0.8718, 0.6873], ["Si", 0.7236, 0.1634, 0.8469], ["N", 0.4008, 0.277, 0.8236], ["N", 0.3259, 0.5694, 0.9096], ["O", 0.0902, 0.1068, 0.8227], ["N", 0.8556, 0.1576, 0.8245], ["Si", 0.4143, 0.8529, 0.9414], ["N", 0.5032, 0.0326, 0.6263], ["O", 0.0955, 0.8064, 0.8542], ["O", 0.8247, 0.6295, 0.9634], ["N", 0.5403, 0.562, 0.7248], ["O", 0.0359, 0.4311, 0.8152], ["O", 0.6808, 0.0322, 0.8703], ["O", 0.6989, 0.8513, 0.9649], ["Si", 0.0937, 0.5959, 0.7992], ["O", 0.2936, 0.3086, 0.7308], ["Si", 0.1785, 0.5985, 0.646], ["O", 0.7755, 0.0834, 0.7395], ["O", 0.2154, 0.3433, 0.6269], ["N", 0.5014, 0.0438, 0.7307], ["N", 0.22, 0.1134, 0.8686], ["O", 0.5944, 0.3961, 0.8664], ["N", 0.4995, 0.1973, 0.9079], ["O", 0.201, 0.9996, 0.9181], ["Si", 0.6815, 0.9678, 0.6821], ["Al", 0.6805, 0.5271, 0.6519], ["O", 0.3284, 0.9775, 0.8286], ["Si", 0.1307, 0.2154, 0.7164], ["N", 0.8402, 0.9484, 0.786], ["Si", 0.7045, 0.6302, 0.7431], ["Al", 0.9746, 0.7018, 0.6675], ["O", 0.8055, 0.1673, 0.6263], ["Si", 0.1574, 0.4972, 0.7027], ["O", 0.6165, 0.5921, 0.8361], ["N", 0.9982, 0.0479, 0.7291], ["Si", 0.2559, 0.6771, 0.8962], ["Si", 0.4838, 0.6907, 0.7276], ["N", 0.2864, 0.2864, 0.9152], ["O", 0.2539, 0.0396, 0.7273], ["Si", 0.6672, 0.919, 0.8948], ["O", 0.3219, 0.6785, 0.6251], ["Si", 0.2484, 0.8209, 0.8442], ["N", 0.8205, 0.9355, 0.6754], ["Si", 0.7941, 0.4758, 0.949], ["N", 0.8664, 0.8902, 0.8445], ["Si", 0.5725, 0.1765, 0.9406], ["N", 0.2217, 0.3747, 0.8551], ["Si", 0.9057, 0.2879, 0.7409], ["N", 0.9349, 0.4427, 0.9596], ["O", 0.8138, 0.971, 0.915], ["N", 0.5992, 0.1677, 0.8258], ["Si", 0.8968, 0.2809, 0.9409], ["O", 0.5232, 0.286, 0.7074], ["N", 0.3054, 0.1584, 0.965], ["O", 0.4052, 0.3986, 0.6786], ["O", 0.1511, 0.5671, 0.7693], ["N", 0.3541, 0.039, 0.6763], ["Si", 0.1891, 0.6663, 0.741], ["O", 0.5377, 0.8794, 0.9176], ["Al", 0.2044, 0.3773, 0.896], ["N", 0.6766, 0.4181, 0.8048], ["Si", 0.5766, 0.4234, 0.832], ["Si", 0.4418, 0.3847, 0.712], ["O", 0.2042, 0.8823, 0.625], ["N", 0.8442, 0.338, 0.772], ["O", 0.6113, 0.8069, 0.8184], ["Si", 0.3106, 0.1519, 0.9006], ["Si", 0.6834, 0.759, 0.8454], ["O", 0.3916, 0.0962, 0.7793], ["Si", 0.6592, 0.3359, 0.8901], ["N", 0.3823, 0.7051, 0.9632], ["O", 0.6893, 0.8552, 0.6264], ["N", 0.0064, 0.3156, 0.9114], ["N", 0.487, 0.0129, 0.9603], ["Si", 0.5106, 0.1282, 0.6985], ["O", 0.2496, 0.8285, 0.7531], ["Si", 0.9078, 0.0276, 0.8206], ["Si", 0.3953, 0.5844, 0.9424], ["Si", 0.9549, 0.3971, 0.8872], ["O", 0.1698, 0.1539, 0.6868], ["O", 0.3388, 0.1599, 0.6258], ["N", 0.7848, 0.5294, 0.7447], ["Si", 0.2432, 0.2359, 0.8422], ["O", 0.1767, 0.3305, 0.9655], ["Si", 0.4369, 0.135, 0.8143], ["Si", 0.6647, 0.1664, 0.6403], ["N", 0.6392, 0.3284, 0.963], ["Al", 0.0601, 0.9463, 0.8546], ["O", 0.2633, 0.7804, 0.9229], ["O", 0.3388, 0.7984, 0.8709], ["Al", 0.1795, 0.5121, 0.843], ["N", 0.0512, 0.577, 0.7157], ["O", 0.8116, 0.324, 0.7163], ["O", 0.7299, 0.2081, 0.9267], ["Si", 0.1594, 0.995, 0.9514], ["N", 0.2308, 0.5066, 0.6685], ["N", 0.1034, 0.5484, 0.8772], ["Si", 0.308, 0.3077, 0.9507], ["O", 0.033, 0.5011, 0.626], ["N", 0.8392, 0.7058, 0.6341], ["N", 0.2277, 0.6842, 0.8224], ["Si", 0.2008, 0.0193, 0.6937], ["Si", 0.5984, 0.9606, 0.7368], ["O", 0.9562, 0.6148, 0.7926], ["O", 0.6274, 0.7708, 0.8774], ["Si", 0.3462, 0.004, 0.7504], ["Si", 0.914, 0.0626, 0.7586], ["O", 0.9831, 0.998, 0.6258], ["Si", 0.6626, 0.8052, 0.7856], ["N", 0.7929, 0.3162, 0.8704], ["N", 0.8057, 0.5439, 0.6819], ["N", 0.5087, 0.5119, 0.6321], ["Si", 0.3463, 0.0219, 0.6396], ["N", 0.9982, 0.9849, 0.9619], ["O", 0.1628, 0.8579, 0.9662], ["N", 0.0525, 0.3214, 0.7143], ["O", 0.6739, 0.3259, 0.6298], ["N", 0.8634, 0.1444, 0.964], ["Si", 0.803, 0.4716, 0.7798], ["Si", 0.8448, 0.9854, 0.9496], ["Si", 0.915, 0.907, 0.7049], ["Si", 0.8377, 0.8731, 0.6416], ["N", 0.5541, 0.8135, 0.7582], ["O", 0.7725, 0.4674, 0.9136], ["N", 0.4548, 0.482, 0.9596], ["Si", 0.8572, 0.4949, 0.7136], ["Si", 0.3404, 0.4433, 0.6512], ["N", 0.0018, 0.2344, 0.7692], ["Si", 0.9259, 0.2815, 0.7968], ["N", 0.5715, 0.852, 0.706]]}, "structure_after_r2scan": {"lattice_angstrom": [[9.228, 5.328, 0.0], [-9.228, 5.328, 0.0], [0.0, 0.0, 46.312]], "sites_fractional": [["Si", 0.0082, 0.5023, 0.5917], ["Si", 0.1747, 0.8434, 0.5903], ["Si", 0.002, 0.0043, 0.5908], ["Si", 0.1779, 0.3369, 0.5924], ["Si", 0.3345, 0.6719, 0.5905], ["Si", 0.3362, 0.1693, 0.5909], ["Si", 0.5046, 0.5069, 0.5948], ["Si", 0.6698, 0.8381, 0.5909], ["Si", 0.5022, 0.0061, 0.5896], ["Si", 0.6688, 0.3348, 0.5924], ["Si", 0.8394, 0.677, 0.5947], ["Si", 0.834, 0.1693, 0.5909], ["C", 0.1683, 0.672, 0.5774], ["C", 0.3376, 0.0056, 0.5758], ["C", 0.1694, 0.1686, 0.5781], ["C", 0.339, 0.5059, 0.5785], ["C", 0.5031, 0.8375, 0.5783], ["C", 0.504, 0.3389, 0.5795], ["C", 0.6711, 0.6704, 0.5792], ["C", 0.8355, 0.0045, 0.5774], ["C", 0.6705, 0.1724, 0.577], ["C", 0.8374, 0.5049, 0.5813], ["C", 0.0035, 0.8372, 0.5786], ["C", 0.0054, 0.3338, 0.5791], ["Si", 0.1666, 0.6675, 0.5371], ["Si", 0.3339, 0.0009, 0.5363], ["Si", 0.1668, 0.1667, 0.5373], ["Si", 0.3347, 0.5009, 0.5377], ["Si", 0.5005, 0.8337, 0.5372], ["Si", 0.5009, 0.3344, 0.538], ["Si", 0.6673, 0.6666, 0.538], ["Si", 0.8337, 0.0009, 0.537], ["Si", 0.667, 0.1679, 0.5368], ["Si", 0.8337, 0.5013, 0.5383], ["Si", 0.9999, 0.8332, 0.5376], ["Si", 0.0013, 0.3329, 0.5377], ["C", 0.1667, 0.5, 0.5239], ["C", 0.3333, 0.8333, 0.5239], ["C", 0.1667, 1.0, 0.5239], ["C", 0.3333, 0.3333, 0.5239], ["C", 0.5, 0.6667, 0.5239], ["C", 0.5, 0.1667, 0.5239], ["C", 0.6667, 0.5, 0.5239], ["C", 0.8333, 0.8333, 0.5239], ["C", 0.6667, 1.0, 0.5239], ["C", 0.8333, 0.3333, 0.5239], ["C", 0.0, 0.6667, 0.5239], ["C", 0.0, 0.1667, 0.5239], ["Si", 0.1667, 0.5, 0.483], ["Si", 0.3333, 0.8333, 0.483], ["Si", 0.1667, 1.0, 0.483], ["Si", 0.3333, 0.3333, 0.483], ["Si", 0.5, 0.6667, 0.483], ["Si", 0.5, 0.1667, 0.483], ["Si", 0.6667, 0.5, 0.483], ["Si", 0.8333, 0.8333, 0.483], ["Si", 0.6667, 1.0, 0.483], ["Si", 0.8333, 0.3333, 0.483], ["Si", 0.0, 0.6667, 0.483], ["Si", 0.0, 0.1667, 0.483], ["C", 0.1667, 0.6667, 0.4694], ["C", 0.3333, 0.0, 0.4694], ["C", 0.1667, 0.1667, 0.4694], ["C", 0.3333, 0.5, 0.4694], ["C", 0.5, 0.8333, 0.4694], ["C", 0.5, 0.3333, 0.4694], ["C", 0.6667, 0.6667, 0.4694], ["C", 0.8333, 0.0, 0.4694], ["C", 0.6667, 0.1667, 0.4694], ["C", 0.8333, 0.5, 0.4694], ["C", 0.0, 0.8333, 0.4694], ["C", 0.0, 0.3333, 0.4694], ["Si", 0.1667, 0.6667, 0.4286], ["Si", 0.3333, 0.0, 0.4286], ["Si", 0.1667, 0.1667, 0.4286], ["Si", 0.3333, 0.5, 0.4286], ["Si", 0.5, 0.8333, 0.4286], ["Si", 0.5, 0.3333, 0.4286], ["Si", 0.6667, 0.6667, 0.4286], ["Si", 0.8333, 0.0, 0.4286], ["Si", 0.6667, 0.1667, 0.4286], ["Si", 0.8333, 0.5, 0.4286], ["Si", 0.0, 0.8333, 0.4286], ["Si", 0.0, 0.3333, 0.4286], ["C", 1.0, 0.5, 0.4152], ["C", 0.1667, 0.8333, 0.4152], ["C", 0.0, 0.0, 0.4152], ["C", 0.1667, 0.3333, 0.4152], ["C", 0.3333, 0.6667, 0.4152], ["C", 0.3333, 0.1667, 0.4152], ["C", 0.5, 0.5, 0.4152], ["C", 0.6667, 0.8333, 0.4152], ["C", 0.5, 1.0, 0.4152], ["C", 0.6667, 0.3333, 0.4152], ["C", 0.8333, 0.6667, 0.4152], ["C", 0.8333, 0.1667, 0.4152], ["Si", 1.0, 0.5, 0.3743], ["Si", 0.1667, 0.8333, 0.3743], ["Si", 0.0, 0.0, 0.3743], ["Si", 0.1667, 0.3333, 0.3743], ["Si", 0.3333, 0.6667, 0.3743], ["Si", 0.3333, 0.1667, 0.3743], ["Si", 0.5, 0.5, 0.3743], ["Si", 0.6667, 0.8333, 0.3743], ["Si", 0.5, 1.0, 0.3743], ["Si", 0.6667, 0.3333, 0.3743], ["Si", 0.8333, 0.6667, 0.3743], ["Si", 0.8333, 0.1667, 0.3743], ["C", 0.1667, 0.6667, 0.3606], ["C", 0.3333, 0.0, 0.3606], ["C", 0.1667, 0.1667, 0.3606], ["C", 0.3333, 0.5, 0.3606], ["C", 0.5, 0.8333, 0.3606], ["C", 0.5, 0.3333, 0.3606], ["C", 0.6667, 0.6667, 0.3606], ["C", 0.8333, 0.0, 0.3606], ["C", 0.6667, 0.1667, 0.3606], ["C", 0.8333, 0.5, 0.3606], ["C", 0.0, 0.8333, 0.3606], ["C", 0.0, 0.3333, 0.3606], ["H", 0.1667, 0.6667, 0.3375], ["H", 0.3333, 0.0, 0.3375], ["H", 0.1667, 0.1667, 0.3375], ["H", 0.3333, 0.5, 0.3375], ["H", 0.5, 0.8333, 0.3375], ["H", 0.5, 0.3333, 0.3375], ["H", 0.6667, 0.6667, 0.3375], ["H", 0.8333, 0.0, 0.3375], ["H", 0.6667, 0.1667, 0.3375], ["H", 0.8333, 0.5, 0.3375], ["H", 0.0, 0.8333, 0.3375], ["H", 0.0, 0.3333, 0.3375], ["Si", 0.9851, 0.4832, 0.9968], ["Si", 0.1616, 0.8295, 0.0012], ["Si", 0.997, 0.9926, 0.0008], ["Si", 0.1628, 0.3281, 0.0012], ["Si", 0.3374, 0.6695, 0.9999], ["Si", 0.3258, 0.1601, 0.0023], ["Si", 0.4906, 0.4949, 0.9984], ["Si", 0.6681, 0.8316, 0.0005], ["Si", 0.4959, 0.9996, 0.9987], ["Si", 0.6557, 0.3254, 0.0], ["Si", 0.828, 0.6553, 0.9989], ["Si", 0.835, 0.1574, 0.0001], ["C", 0.1606, 0.6588, 0.0106], ["C", 0.3305, 0.9955, 0.0145], ["C", 0.1605, 0.1614, 0.0151], ["C", 0.3297, 0.4991, 0.0136], ["C", 0.5014, 0.8358, 0.0134], ["C", 0.4928, 0.3302, 0.0137], ["C", 0.6616, 0.6599, 0.0118], ["C", 0.8321, 0.9936, 0.015], ["C", 0.6653, 0.1624, 0.0124], ["C", 0.8269, 0.4918, 0.0135], ["C", 0.9929, 0.8241, 0.0139], ["C", 0.9971, 0.3288, 0.0133], ["Si", 0.1648, 0.6643, 0.0533], ["Si", 0.3333, 0.9993, 0.0547], ["Si", 0.165, 0.1655, 0.055], ["Si", 0.333, 0.5001, 0.0543], ["Si", 0.5007, 0.8347, 0.0542], ["Si", 0.4988, 0.3335, 0.0543], ["Si", 0.6655, 0.6648, 0.0536], ["Si", 0.8335, 0.9991, 0.0549], ["Si", 0.6664, 0.1656, 0.0538], ["Si", 0.8326, 0.4986, 0.054], ["Si", 0.998, 0.8313, 0.0544], ["Si", 0.9995, 0.3331, 0.0541], ["C", 0.1667, 0.5, 0.0678], ["C", 0.3333, 0.8333, 0.0678], ["C", 0.1667, 1.0, 0.0678], ["C", 0.3333, 0.3333, 0.0678], ["C", 0.5, 0.6667, 0.0678], ["C", 0.5, 0.1667, 0.0678], ["C", 0.6667, 0.5, 0.0678], ["C", 0.8333, 0.8333, 0.0678], ["C", 0.6667, 1.0, 0.0678], ["C", 0.8333, 0.3333, 0.0678], ["C", 0.0, 0.6667, 0.0678], ["C", 0.0, 0.1667, 0.0678], ["Si", 0.1667, 0.5, 0.1087], ["Si", 0.3333, 0.8333, 0.1087], ["Si", 0.1667, 1.0, 0.1087], ["Si", 0.3333, 0.3333, 0.1087], ["Si", 0.5, 0.6667, 0.1087], ["Si", 0.5, 0.1667, 0.1087], ["Si", 0.6667, 0.5, 0.1087], ["Si", 0.8333, 0.8333, 0.1087], ["Si", 0.6667, 1.0, 0.1087], ["Si", 0.8333, 0.3333, 0.1087], ["Si", 0.0, 0.6667, 0.1087], ["Si", 0.0, 0.1667, 0.1087], ["C", 0.1667, 0.6667, 0.1224], ["C", 0.3333, 0.0, 0.1224], ["C", 0.1667, 0.1667, 0.1224], ["C", 0.3333, 0.5, 0.1224], ["C", 0.5, 0.8333, 0.1224], ["C", 0.5, 0.3333, 0.1224], ["C", 0.6667, 0.6667, 0.1224], ["C", 0.8333, 0.0, 0.1224], ["C", 0.6667, 0.1667, 0.1224], ["C", 0.8333, 0.5, 0.1224], ["C", 0.0, 0.8333, 0.1224], ["C", 0.0, 0.3333, 0.1224], ["Si", 0.1667, 0.6667, 0.1631], ["Si", 0.3333, 0.0, 0.1631], ["Si", 0.1667, 0.1667, 0.1631], ["Si", 0.3333, 0.5, 0.1631], ["Si", 0.5, 0.8333, 0.1631], ["Si", 0.5, 0.3333, 0.1631], ["Si", 0.6667, 0.6667, 0.1631], ["Si", 0.8333, 0.0, 0.1631], ["Si", 0.6667, 0.1667, 0.1631], ["Si", 0.8333, 0.5, 0.1631], ["Si", 0.0, 0.8333, 0.1631], ["Si", 0.0, 0.3333, 0.1631], ["C", 1.0, 0.5, 0.1766], ["C", 0.1667, 0.8333, 0.1766], ["C", 0.0, 0.0, 0.1766], ["C", 0.1667, 0.3333, 0.1766], ["C", 0.3333, 0.6667, 0.1766], ["C", 0.3333, 0.1667, 0.1766], ["C", 0.5, 0.5, 0.1766], ["C", 0.6667, 0.8333, 0.1766], ["C", 0.5, 1.0, 0.1766], ["C", 0.6667, 0.3333, 0.1766], ["C", 0.8333, 0.6667, 0.1766], ["C", 0.8333, 0.1667, 0.1766], ["Si", 1.0, 0.5, 0.2175], ["Si", 0.1667, 0.8333, 0.2175], ["Si", 0.0, 0.0, 0.2175], ["Si", 0.1667, 0.3333, 0.2175], ["Si", 0.3333, 0.6667, 0.2175], ["Si", 0.3333, 0.1667, 0.2175], ["Si", 0.5, 0.5, 0.2175], ["Si", 0.6667, 0.8333, 0.2175], ["Si", 0.5, 1.0, 0.2175], ["Si", 0.6667, 0.3333, 0.2175], ["Si", 0.8333, 0.6667, 0.2175], ["Si", 0.8333, 0.1667, 0.2175], ["C", 0.1667, 0.6667, 0.2311], ["C", 0.3333, 0.0, 0.2311], ["C", 0.1667, 0.1667, 0.2311], ["C", 0.3333, 0.5, 0.2311], ["C", 0.5, 0.8333, 0.2311], ["C", 0.5, 0.3333, 0.2311], ["C", 0.6667, 0.6667, 0.2311], ["C", 0.8333, 0.0, 0.2311], ["C", 0.6667, 0.1667, 0.2311], ["C", 0.8333, 0.5, 0.2311], ["C", 0.0, 0.8333, 0.2311], ["C", 0.0, 0.3333, 0.2311], ["H", 0.1667, 0.6667, 0.2542], ["H", 0.3333, 0.0, 0.2542], ["H", 0.1667, 0.1667, 0.2542], ["H", 0.3333, 0.5, 0.2542], ["H", 0.5, 0.8333, 0.2542], ["H", 0.5, 0.3333, 0.2542], ["H", 0.6667, 0.6667, 0.2542], ["H", 0.8333, 0.0, 0.2542], ["H", 0.6667, 0.1667, 0.2542], ["H", 0.8333, 0.5, 0.2542], ["H", 0.0, 0.8333, 0.2542], ["H", 0.0, 0.3333, 0.2542], ["O", 0.7964, 0.7734, 0.7259], ["N", 0.3018, 0.6121, 0.7231], ["O", 0.6688, 0.6549, 0.7754], ["N", 0.6467, 0.1029, 0.6765], ["O", 0.1344, 0.6928, 0.664], ["N", 0.0316, 0.8628, 0.6879], ["Si", 0.7132, 0.1433, 0.8472], ["N", 0.3947, 0.261, 0.824], ["N", 0.3217, 0.5603, 0.9099], ["O", 0.0839, 0.0906, 0.8235], ["N", 0.8497, 0.1437, 0.8248], ["Si", 0.4137, 0.8466, 0.941], ["N", 0.5024, 0.0299, 0.6265], ["O", 0.0847, 0.7888, 0.8574], ["O", 0.8224, 0.6223, 0.9635], ["N", 0.5381, 0.5526, 0.7246], ["O", 0.0299, 0.4182, 0.8153], ["O", 0.6888, 0.0224, 0.8719], ["O", 0.7, 0.8472, 0.9656], ["Si", 0.0873, 0.5832, 0.7991], ["O", 0.2919, 0.2987, 0.7312], ["Si", 0.1787, 0.594, 0.6465], ["O", 0.7713, 0.0703, 0.7395], ["O", 0.2154, 0.3384, 0.6267], ["N", 0.4994, 0.0349, 0.7308], ["N", 0.2132, 0.1023, 0.8692], ["O", 0.5932, 0.3854, 0.8651], ["N", 0.4985, 0.1911, 0.908], ["O", 0.2018, 0.9931, 0.9185], ["Si", 0.6762, 0.9565, 0.6819], ["Al", 0.6795, 0.5193, 0.6522], ["O", 0.2954, 0.9601, 0.8278], ["Si", 0.1287, 0.2058, 0.717], ["N", 0.8349, 0.9364, 0.786], ["Si", 0.7015, 0.6202, 0.7431], ["Al", 0.9735, 0.6928, 0.6686], ["O", 0.804, 0.1637, 0.6264], ["Si", 0.1546, 0.4866, 0.7029], ["O", 0.5994, 0.5767, 0.8368], ["N", 0.996, 0.0383, 0.7294], ["Si", 0.2527, 0.6679, 0.8959], ["Si", 0.4808, 0.6806, 0.7276], ["N", 0.284, 0.2781, 0.9153], ["O", 0.2526, 0.0302, 0.7278], ["Si", 0.6676, 0.9048, 0.8953], ["O", 0.3219, 0.6759, 0.6255], ["Si", 0.2352, 0.8071, 0.8446], ["N", 0.8159, 0.9237, 0.6756], ["Si", 0.7918, 0.4692, 0.9484], ["N", 0.8609, 0.8747, 0.8443], ["Si", 0.5712, 0.1715, 0.9404], ["N", 0.2151, 0.3619, 0.855], ["Si", 0.9037, 0.2791, 0.7415], ["N", 0.9309, 0.4349, 0.9601], ["O", 0.8137, 0.9579, 0.9156], ["N", 0.5785, 0.1288, 0.8287], ["Si", 0.8963, 0.2741, 0.9409], ["O", 0.5207, 0.2774, 0.7071], ["N", 0.3033, 0.1535, 0.9655], ["O", 0.3998, 0.3894, 0.6789], ["O", 0.1493, 0.5559, 0.7695], ["N", 0.3515, 0.0304, 0.6765], ["Si", 0.1866, 0.6547, 0.7413], ["O", 0.538, 0.8685, 0.9181], ["Al", 0.2019, 0.3682, 0.8955], ["N", 0.6673, 0.4127, 0.803], ["Si", 0.5711, 0.4122, 0.8303], ["Si", 0.4394, 0.3758, 0.7121], ["O", 0.2033, 0.8765, 0.6251], ["N", 0.8416, 0.3293, 0.7722], ["O", 0.6075, 0.7966, 0.8186], ["Si", 0.3086, 0.1439, 0.9003], ["Si", 0.6774, 0.7443, 0.8454], ["O", 0.3904, 0.0807, 0.78], ["Si", 0.6571, 0.3269, 0.8889], ["N", 0.3823, 0.6999, 0.9634], ["O", 0.6886, 0.8496, 0.6264], ["N", 0.004, 0.3064, 0.9116], ["N", 0.485, 0.0068, 0.9603], ["Si", 0.5082, 0.1195, 0.6989], ["O", 0.2476, 0.8173, 0.7529], ["Si", 0.9013, 0.0132, 0.8209], ["Si", 0.3943, 0.5793, 0.9422], ["Si", 0.9512, 0.3839, 0.8866], ["O", 0.1676, 0.1443, 0.6873], ["O", 0.3355, 0.1535, 0.6261], ["N", 0.7827, 0.5208, 0.7442], ["Si", 0.2387, 0.2234, 0.8423], ["O", 0.1757, 0.3243, 0.9657], ["Si", 0.4292, 0.1155, 0.8157], ["Si", 0.6636, 0.1612, 0.641], ["N", 0.6375, 0.3236, 0.963], ["Al", 0.0576, 0.9344, 0.8537], ["O", 0.2619, 0.7717, 0.9229], ["O", 0.3339, 0.7904, 0.8707], ["Al", 0.1742, 0.4999, 0.8427], ["N", 0.0489, 0.5662, 0.7158], ["O", 0.8097, 0.3137, 0.7164], ["O", 0.7287, 0.2007, 0.9277], ["Si", 0.1592, 0.9906, 0.9514], ["N", 0.2285, 0.499, 0.6684], ["N", 0.1009, 0.5361, 0.8774], ["Si", 0.3069, 0.3021, 0.9505], ["O", 0.0334, 0.4988, 0.6262], ["N", 0.837, 0.6991, 0.634], ["N", 0.2175, 0.6715, 0.8229], ["Si", 0.1985, 0.01, 0.6943], ["Si", 0.5945, 0.9494, 0.7368], ["O", 0.9525, 0.6044, 0.7921], ["O", 0.6248, 0.7563, 0.878], ["Si", 0.3447, 0.993, 0.7508], ["Si", 0.9087, 0.0507, 0.7588], ["O", 0.9809, 0.9919, 0.626], ["Si", 0.6578, 0.7942, 0.7858], ["N", 0.7885, 0.3019, 0.8706], ["N", 0.8043, 0.5334, 0.6818], ["N", 0.5075, 0.507, 0.6325], ["Si", 0.3447, 0.0161, 0.64], ["N", 0.998, 0.9793, 0.9625], ["O", 0.1629, 0.8544, 0.9666], ["N", 0.0516, 0.3124, 0.7149], ["O", 0.6729, 0.3219, 0.6301], ["N", 0.8651, 0.139, 0.9643], ["Si", 0.7952, 0.4611, 0.78], ["Si", 0.8454, 0.9794, 0.9499], ["Si", 0.9119, 0.8982, 0.7053], ["Si", 0.8362, 0.8657, 0.6419], ["N", 0.5493, 0.8026, 0.7582], ["O", 0.7691, 0.4587, 0.9132], ["N", 0.452, 0.4765, 0.9601], ["Si", 0.8548, 0.4844, 0.7139], ["Si", 0.3386, 0.4366, 0.6515], ["N", 0.9949, 0.222, 0.7695], ["Si", 0.9181, 0.2683, 0.7972], ["N", 0.5653, 0.8414, 0.7057]]}, "definitions": "The barrier for holes is the channel's valence edge less the insulator's, and that for electrons is the insulator's conduction edge less the channel's. By our own rule, the glass's valence edge passes over one filled level for every 20 anions, which in oxides usually puts it 0.2 to 0.7 eV under the highest, and with nitrogen can put it further. Its conduction edge passes over up to as many empty levels that are spread over fewer than ten atoms.", "run_times": ["r²SCAN and HSE06 on the channel's crystal (8 atoms): 8 s on 16 vCPUs (Intel Xeon).", "melt, quench and vibrations of the glass with PET-MAD, 6 runs (128 atoms): 2,176 to 3,354 s each on 4 vCPUs (AMD EPYC).", "r²SCAN relaxation of the glass in the DFT code, 6 runs (128 atoms): 141 to 323 s each on 16 vCPUs (Intel Xeon).", "levels of the glass in the DFT code, once with HSE06 and twice with dielectric-dependent PBE0, 6 runs (128 atoms): 265 to 355 s each on 16 vCPUs (Intel Xeon).", "melt and quench of the insulator on the channel with PET-MAD, 10 runs (303 atoms): 710 to 3,395 s each on 16 vCPUs (AMD EPYC, Intel Xeon).", "r²SCAN relaxation of the stack in the DFT code, 10 runs (399 atoms): 198 to 511 s each on 16 vCPUs (Intel Xeon)."]}